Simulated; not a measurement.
{"title": "Ca dissolved in RhAl", "series": ["Ca in intermetallic compounds, on a host atom's site", "Guests in RhAl, on the Al site", "Guests in RhAl, on the Rh site"], "method": "Plane-wave PAW DFT in our DFT code, in a neutral periodic cell of the ideal crystal, of fixed size, at 0 K, with no zero-point energy or spin–orbit coupling. The learned potential PET-OMat-S 1.0 proposed starting structures, and gives none of the values. r²SCAN relaxed them with quicker settings: a 2×2×2 k-mesh, a smearing of 0.2 eV, coarser grids, larger cores for a host's late metals, and plane waves that fade out around 390 eV. r²SCAN's energies are single points at those structures, on a 8×8×8 mesh (interpolated from a coarser one) with that cutoff at 450 eV and a search for lower electronic and magnetic states, and are extrapolated from a smearing of 0.1 eV to none. PBEsol, RPBE and optB86b-vdW gave single points on the coarse mesh, with spin only where r²SCAN has moments and with those structures stretched to each one's own lattice, and take r²SCAN's correction for the mesh.", "definitions": "A solution energy is that of putting one guest atom in the crystal, and is positive where that costs energy. The guest comes from face-centred cubic Ca. A removed host atom goes to a reservoir at either of two limits. Each is where the host meets that pure element (face-centred cubic Rh; face-centred cubic Al) or, if that comes first, where the other element's vacancies cost nothing. Each method has its own limits, which are named as in r²SCAN. These are outer bounds, which ignore antisites, the host's other compounds and any that the guest would form. A relaxation volume is by how much the defect would swell a free crystal, from the cell's pressure. The strain energy is roughly what that swelling would take off the solution energy, and hasn't been taken off. A route's highest saddle includes the making of any vacancy, and so is its activation energy in equilibrium, along its easiest direction. Routes and sites that aren't listed aren't compared, and may be lower.", "known_errors": "These solution energies haven't been checked against measurements. In compounds, activation energies were on average 51% off the measured ones, and 9 of 10 were too high. That misses our mark for the values. In tests, a final mesh 1.6 times as dense moved 9 solution energies by 0.03 eV on average (0.9% of their size, and 0.06 eV at most). Cells of twice the size moved 15 solution energies by 0.05 eV on average (1.4% of their size, and 0.19 eV at most). VASP in our DFT code's place moved 9 solution energies by 0.01 eV on average (0.3% of their size, and 0.03 eV at most).", "doubts": ["Some of these results are doubtful; see the notes after them."], "host": {"name": "RhAl", "structure": "CsCl type", "space_group": "Pm-3m (221)", "r²SCAN lattice constants, Å": [2.979, 2.979, 2.979], "r²SCAN bulk modulus, GPa": 213, "supercell": "108 sites, at least 12.64 Å from their images", "formation energy, eV per atom": {"r²SCAN": -1.16, "PBEsol": -1.09, "RPBE": -1.06, "optB86b-vdW": -1.07}, "r²SCAN mean Bader charges, e": {"Rh": -2.15, "Al": 2.15}, "r²SCAN chemical potentials, in eV from the pure elements'": {"Rh-rich (where Al vacancies cost nothing)": {"Rh": -0.2, "Al": -2.13}, "Al-rich (where Rh vacancies cost nothing)": {"Rh": -1.98, "Al": -0.34}}}, "sites": {"on the Rh site": {"solution energy, eV": {"against pure Rh": {"r²SCAN": 4.36, "PBEsol": 4.01, "RPBE": 4.07, "optB86b-vdW": 3.84}, "Rh-rich (where Al vacancies cost nothing)": {"r²SCAN": 4.15, "PBEsol": 4.01, "RPBE": 3.84, "optB86b-vdW": 3.73}, "Al-rich (where Rh vacancies cost nothing)": {"r²SCAN": 2.37, "PBEsol": 2.07, "RPBE": 2.25, "optB86b-vdW": 1.99}}, "agreement": "r²SCAN, PBEsol, RPBE and optB86b-vdW put its value against pure Rh from 3.84 to 4.36 eV, a spread of 12% of r²SCAN's value.", "in r²SCAN": {"guest's nearest atoms' distances, Å": {"Al": [2.73, 2.73, 2.73, 2.73, 2.73, 2.73, 2.73, 2.73], "Rh": [2.98, 2.98, 2.98, 2.98, 2.98, 2.98]}, "guest's Bader charge, e": 1.06, "guest's Bader volume, Å³": 10.8, "guest's moment, μB": 0.0, "relaxation volume, Å³": 13.2, "those distances in the perfect crystal, Å": {"Al": [2.58, 2.58, 2.58, 2.58, 2.58, 2.58, 2.58, 2.58], "Rh": [2.98, 2.98, 2.98, 2.98, 2.98, 2.98]}, "guest's distance from the site, Å": 0.0, "largest move of a host atom, Å": 0.15, "strain energy of the fixed cell, eV": 0.08, "atoms around the guest (x y z from it, Å)": "Al 1.58 -1.58 1.58; Al -1.58 -1.58 1.58; Al -1.58 -1.58 -1.58; Al 1.58 -1.58 -1.58; Al 1.58 1.58 1.58; Al -1.58 1.58 -1.58; Al -1.58 1.58 1.58; Al 1.58 1.58 -1.58; Rh 0.00 0.00 2.98; Rh 0.00 0.00 -2.98; Rh 0.00 -2.98 0.00; Rh -2.98 0.00 0.00; Rh 2.98 0.00 0.00; Rh 0.00 2.98 0.00"}}, "on the Al site": {"solution energy, eV": {"against pure Al": {"r²SCAN": 2.16, "PBEsol": 2.01, "RPBE": 2.09, "optB86b-vdW": 1.76}, "Rh-rich (where Al vacancies cost nothing)": {"r²SCAN": 0.03, "PBEsol": -0.17, "RPBE": 0.2, "optB86b-vdW": -0.26}, "Al-rich (where Rh vacancies cost nothing)": {"r²SCAN": 1.81, "PBEsol": 1.77, "RPBE": 1.78, "optB86b-vdW": 1.47}}, "agreement": "r²SCAN, PBEsol, RPBE and optB86b-vdW put its value against pure Al from 1.76 to 2.16 eV, a spread of 19% of r²SCAN's value.", "in r²SCAN": {"guest's nearest atoms' distances, Å": {"Rh": [2.69, 2.69, 2.69, 2.69, 2.69, 2.69, 2.69, 2.69], "Al": [3.0, 3.0, 3.01, 3.01, 3.01, 3.01]}, "guest's Bader charge, e": 1.18, "guest's Bader volume, Å³": 9.8, "guest's moment, μB": 0.0, "relaxation volume, Å³": 9.6, "those distances in the perfect crystal, Å": {"Rh": [2.58, 2.58, 2.58, 2.58, 2.58, 2.58, 2.58, 2.58], "Al": [2.98, 2.98, 2.98, 2.98, 2.98, 2.98]}, "guest's distance from the site, Å": 0.0, "largest move of a host atom, Å": 0.11, "strain energy of the fixed cell, eV": 0.04, "atoms around the guest (x y z from it, Å)": "Rh -1.55 -1.55 1.55; Rh -1.55 1.55 1.55; Rh 1.55 -1.55 -1.55; Rh -1.55 -1.55 -1.55; Rh 1.55 1.55 -1.55; Rh -1.55 1.55 -1.55; Rh 1.55 -1.55 1.55; Rh 1.55 1.55 1.55; Al 0.00 0.00 3.00; Al 0.00 0.00 -3.00; Al 3.01 0.00 0.00; Al 0.00 3.01 0.00; Al 0.00 -3.01 0.00; Al -3.01 0.00 0.00"}}}, "compared": {"Rh-rich (where Al vacancies cost nothing)": {"lowest of these sites": {"r²SCAN": "Al site", "PBEsol": "Al site", "RPBE": "Al site", "optB86b-vdW": "Al site"}, "each route's highest saddle over the guest on its lowest site, eV": {"by Rh vacancies": {"r²SCAN": 9.28, "PBEsol": 9.45, "RPBE": 8.2, "optB86b-vdW": 8.88}, "by Al vacancies": {"r²SCAN": 2.08, "PBEsol": 2.09, "RPBE": 1.83, "optB86b-vdW": 1.89}}, "lowest of these routes": {"r²SCAN": "by Al vacancies", "PBEsol": "by Al vacancies", "RPBE": "by Al vacancies", "optB86b-vdW": "by Al vacancies"}}, "Al-rich (where Rh vacancies cost nothing)": {"lowest of these sites": {"r²SCAN": "Al site", "PBEsol": "Al site", "RPBE": "Al site", "optB86b-vdW": "Al site"}, "each route's highest saddle over the guest on its lowest site, eV": {"by Rh vacancies": {"r²SCAN": 3.93, "PBEsol": 3.64, "RPBE": 3.44, "optB86b-vdW": 3.68}, "by Al vacancies": {"r²SCAN": 3.87, "PBEsol": 4.03, "RPBE": 3.42, "optB86b-vdW": 3.62}}, "lowest of these routes": {"r²SCAN": "by Al vacancies", "PBEsol": "by Rh vacancies", "RPBE": "by Al vacancies", "optB86b-vdW": "by Al vacancies"}}}, "notes_on_the_results": {"doubts": ["In r²SCAN the guest and a vacancy on the Rh sites still attract by 0.27 eV when 5.16 Å apart. If that comes from the cell's size, that site's solution, binding and activation energies are off by up to as much.", "The route by Rh vacancies has doubts, which its own record lists.", "The route by Al vacancies has doubts, which its own record lists."]}, "run_times": ["r²SCAN relaxation of the perfect supercell, in our DFT code (108 atoms): 87 s on 16 vCPUs (AMD EPYC).", "r²SCAN single points at the full cutoff, on the fine mesh with a search for lower electronic states, and on the coarse mesh, in our DFT code, 3 runs (108 atoms): 42 to 45 s each on one H100.", "single points in PBEsol, RPBE, optB86b-vdW, in our DFT code, 3 runs (108 atoms): 11 to 16 s each on one H100.", "relaxations of a reference crystal or molecule in each functional, in our DFT code, 8 runs (1 to 4 atoms): 5 to 19 s each on 8 vCPUs (AMD EPYC, Intel Xeon 6975P-C).", "a search for single sites' forms with the learned potential PET-OMat-S 1.0, which only proposes structures, 2 runs (108 atoms): 32 to 33 s each on 4 vCPUs (AMD EPYC).", "r²SCAN relaxations of one site, in our DFT code, 2 runs (108 atoms): 44 to 60 s each on 8 vCPUs (AMD EPYC 9755)."]}